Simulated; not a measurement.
{"formula": "Ca3Sc2Si3O12", "space_group": "Ia-3d", "property": "spin–orbit splittings at the band edges", "method": {"name": "r²SCAN with spin–orbit coupling", "program": "dft", "known_error": "In our tests on 11 semiconductors with no atom heavier than tellurium, r²SCAN's split-off energies were typically 5% under the measured ones (in Carrier and Wei, arXiv:cond-mat/0403409), while its gaps are usually too narrow, and its spin splittings have had only one test against measurement (Sakano et al., arXiv:1205.3005)."}, "notes": ["The bands, and so the gap, were made self-consistent with spin–orbit coupling, with no atom moved.", "The crystal has an inversion, which with time reversal keeps every level twofold, so no band's spins are split.", "The remaining notes are on the crystal's structure and ground state.", "The gap in r²SCAN is typically 20 to 30% too narrow, by our tests."], "values": {"r²SCAN_gap_without_the_coupling_eV": 4.77, "r²SCAN_gap_with_the_coupling_eV": 4.77, "valence_top_at": "Γ", "conduction_bottom_at": "Γ", "valence_spin_splitting_meV": 0, "valence_spin_splitting_coefficient_α_eV_Å": 0, "conduction_spin_splitting_meV": 0, "conduction_spin_splitting_coefficient_α_eV_Å": 0}, "structure": {"cell": {"a": 12.242}, "sites": [["Ca", "24c", 0.125, 0, 0.25], ["Sc", "16a", 0, 0, 0], ["Si", "24d", 0.375, 0, 0.25], ["O", "96h", 0.0402, 0.0504, 0.6586]], "relaxed_in": "r²SCAN", "starting_structure": "a measured one from the Crystallography Open Database"}, "ground_state": {"method": "r²SCAN", "program": "dft", "energy_above_hull_meV_per_atom": 0, "magnetic_order": "none"}, "notes_on_the_results": {"notes": ["Without the coupling, neither edge is a threefold level that lies clear of the other bands, so no split-off energy is given."]}, "run_times": {"this_property": ["r²SCAN+SOC single point with band energies (80 atoms, 3×3×3 k-mesh, with a search for the band edges over many further k-points): 74 s on 16 vCPUs (AMD EPYC)."]}}